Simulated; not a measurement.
{"formula": "Ni2FeS4", "space_group": "Fd-3m", "property": "electric field gradients and quadrupole couplings", "method": {"name": "r²SCAN", "program": "our DFT code", "known_error": "In our tests on 74 crystals, none a known magnet or with a U, 83 quadrupole couplings lay typically 10% from the measured ones, but small ones can be far off, and in four salts with nearly degenerate d orbitals Fe's Mössbauer splittings were mostly 1.6 to 3 times too large."}, "notes": ["The gradients are for atoms at rest. Vzz is the tensor's principal value of largest size. A coupling is the size of eQVzz/h, for the isotope's tabulated quadrupole moment Q (Stone, IAEA, INDC(NDS)-0833, 2021).", "The gradient at Ni is less sure than the known error says. In our repeats of gradients over 0.3 × 10²¹ V/m² that passed our other checks, our DFT code's and VASP's sizes differed by over a quarter at 17 of 48 sites of Ni and 12 of 44 of Ir, against 4% of all others.", "The gradients are those of the magnetic state, whose order, uneven filling of the orbitals or slight distortion can give a site a gradient or an asymmetry that the structure's symmetry forbids. Where it makes a site's atoms differ, the largest is given. An NQR line leaves out the hyperfine field of that order, which would split it.", "The remaining notes are on the crystal's structure and ground state.", "Without a U, r²SCAN can turn an insulating sulfide or selenide with moments into a metal, as r²SCAN did GaV₄S₈ in our tests, though most such metals had no gap in HSE06 either.", "r²SCAN can give a metal moments that are too large, or that the real one lacks, and can choose the wrong order."], "caution": "Some of these results are doubtful; see the notes after them.", "structure": {"origin_choice": 2, "cell": {"a": 9.639}, "sites": [["Ni", "16c", 0, 0, 0], ["Fe", "8b", 0.375, 0.375, 0.375], ["S", "32e", 0.2408, 0.2408, 0.2408]], "relaxed_in": "r²SCAN", "starting_structure": "a calculated one from the Alexandria database"}, "values": {"sites": {"Ni": {"Vzz_1e21_V_per_m2": -1.8, "asymmetry": 0.0, "isotope": "61Ni", "quadrupole_coupling_size_MHz": 7.04, "highest_NQR_line_MHz": 3.52}, "Fe": {"Vzz_1e21_V_per_m2": 0.0}, "S": {"Vzz_1e21_V_per_m2": -0.77, "asymmetry": 0.0, "Vzz_axis": "along ⟨111⟩ (towards a neighbouring Fe)", "isotope": "33S", "quadrupole_coupling_size_MHz": 1.29, "highest_NQR_line_MHz": 0.645}}}, "ground_state": {"method": "r²SCAN", "program": "our DFT code", "energy_above_hull_meV_per_atom": 0, "magnetic_order": "ferrimagnetic"}, "notes_on_the_results": {"notes": ["Among the atoms of S, Vzz lies along 4 different directions.", "By Löwdin's projections, S's p orbital along the axis of Vzz holds 1.57 electrons, and the two across it 1.57 each on average. These counts move charge from anions to cations, so they compare only between sites with like neighbours, and to about 0.03 electron. In our tests an imbalance of under 0.2 electron followed the gradient poorly.", "At Ni, a coarser mesh of k-points may change the gradient by up to a quarter, or by 0.04 × 10²¹ V/m² where it is small."]}, "run_times": {"this_property": ["Our DFT code, r²SCAN single point with electric field gradients (14 atoms, 1,024 k-points, spin-polarised): 26 s on 16 vCPUs (AMD EPYC).", "Our DFT code, r²SCAN single point with electric field gradients (14 atoms, 432 k-points, spin-polarised): 39 s on 4 vCPUs (AMD EPYC).", "Our DFT code, r²SCAN single point (14 atoms, 432 k-points, spin-polarised): 57 s on 4 vCPUs (AMD EPYC).", "Together these used 13 vCPU-minutes."]}}